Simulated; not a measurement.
{"formula": "Fr2CuInCl6", "space_group": "Fm-3m", "property": "band gap", "method": {"name": "HSE06, without phonons or spin–orbit coupling, but for the values that name the coupling", "program": "dft", "known_error": "In our tests on 80 compounds of Cu or Ag, HSE06 missed the measured gap by 0.35 eV on average, and was usually too narrow."}, "notes": ["The change that spin–orbit coupling makes to the gap is from HSE06 made self-consistent with it.", "The remaining notes are on the crystal's structure and ground state.", "Nearly all the compounds of Fr from which the hull is built are copies of like elements' compounds, so a missing competing phase is likelier than usual.", "r²SCAN binds monovalent Cu in halides too weakly against divalent Cu and the metal, by 0.3 to 0.5 eV for each Cu atom in our tests against measurement. So it makes the real CuCl, CuBr and CuI unstable, and halides with less Cu too stable."], "structure": {"cell": {"a": 10.215}, "sites": [["Fr", "8c", 0.25, 0.25, 0.25], ["Cu", "4a", 0, 0, 0], ["In", "4b", 0.5, 0.5, 0.5], ["Cl", "24e", 0.2486, 0, 0]], "relaxed_in": "r²SCAN+rVV10", "starting_structure": "a guess, made by putting other elements into another crystal's structure, with its cell estimated from like compounds, by learned potentials and a fit to DFT's volumes"}, "values": {"band_gap_eV": 1.23, "gap_type": "direct", "valence_top_at": "Γ", "conduction_bottom_at": "Γ", "least_direct_gap_eV": 1.23, "band_gap_with_spin_orbit_eV": 1.22, "least_direct_gap_with_spin_orbit_eV": 1.22}, "ground_state": {"method": "r²SCAN+rVV10", "program": "dft", "energy_above_hull_meV_per_atom": 22, "band_gap_eV": 0.07, "band_gap_with_spin_orbit_eV": 0.06, "magnetic_order": "none"}, "notes_on_the_results": {"notes": ["The coupling changes the ground state's gap by at most a third, and on average narrows its direct gaps by under a third of the least one, so the bands are taken not to be inverted by it."]}, "run_times": {"this_property": ["HSE06 single point (10 atoms, 4×4×4 k-mesh): 8 s on 16 vCPUs (AMD EPYC).", "HSE06+SOC single point (10 atoms, 4×4×4 k-mesh): 33 min on 32 vCPUs (Intel Xeon).", "Together these used 18 vCPU-hours."]}}